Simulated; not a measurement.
{"formula": "CsRbSiSeS2", "space_group": "C2/m", "property": "refractive index and optical absorption", "method": {"name": "r²SCAN+rVV10 by independent particles, moved to HSE06's gap, without excitons, local fields, phonons or spin–orbit coupling", "program": "dft", "known_error": "In our tests on 54 crystals with direct gaps over 1.2 eV, it missed the refractive index measured below the gap by 3% on average, while Abbe numbers were about a quarter too high, and absorption near the edge was often only half the measured."}, "notes": ["The onsets share the error of HSE06's gap. In our tests on 150 semiconductors to which it gave 1 to 4 eV, HSE06 missed the measured gap by 0.3 eV on average, and was up to about 1 eV too narrow in ionic ones.", "Coordinates of k are in the reciprocal axes of the conventional cell.", "The remaining notes are on the crystal's structure and ground state.", "The gap in r²SCAN+rVV10 is typically 20 to 30% too narrow, by our tests."], "structure": {"cell": {"a": 13.778, "b": 7.08, "c": 9.968, "beta": 127.37}, "sites": [["Cs", "4i", 0.1979, 0, 0.8083], ["Rb", "4i", 0.4163, 0, 0.6492], ["Si", "4i", 0.1143, 0, 0.1795], ["Se", "4i", 0.2981, 0, 0.2388], ["S", "4g", 0, 0.2285, 0], ["S", "4i", 0.1133, 0, 0.3859]], "relaxed_in": "r²SCAN+rVV10", "starting_structure": "a calculated one from the Open Quantum Materials Database"}, "values": {"refractive_index_at_long_wavelengths": 1.93, "electronic_permittivity": 3.73, "refractive_index_at_589_nm": 1.99, "refractive_index_at_589_nm_by_polarisation": {"along b": 1.91, "at 22° from c": 2.01, "at 15° from a": 2.05}, "birefringence_at_long_wavelengths": 0.118, "birefringence_at_589_nm": 0.143, "abbe_number": 22, "onset_of_direct_absorption_at_1_per_μm_eV": 4.11, "onset_above_band_gap_eV": 0.48, "onset_of_direct_absorption_at_10_per_μm_eV": 4.62, "direct_absorption_at_589_nm_per_μm": 0, "efficiency_of_an_ideal_solar_cell_0.5_μm_thick_by_direct_absorption_percent": 0.0}, "ground_state": {"method": "r²SCAN+rVV10", "program": "dft", "energy_above_hull_meV_per_atom": 5, "magnetic_order": "none"}, "notes_on_the_results": {"notes": ["Every transition is moved up by 0.64 eV, which makes the least direct gap 3.74 eV, as in HSE06. The band gap in HSE06 is 3.64 eV, and without phonons nothing is absorbed between the two.", "The transition across r²SCAN+rVV10's least direct gap, at a point near k = (0.67, 0, −0.25), is forbidden or nearly so: its Kane energy 2|p|²/m is under 0.01 eV. The first transition at that point whose mean Kane energy is 1 eV or more lies 1.07 eV higher.", "Direct absorption that is under 1 per μm, but can still matter in a thick piece, begins at the least direct gap of 3.74 eV.", "Some polarisation reaches 1 per μm at 4.00 eV, and at 4.36 eV all of them do, a spread of 0.36 eV. The first polarisation lies nearly perpendicular to the bc plane and the last along b, 90° apart.", "Up to 11 eV, the mean ε₂, smoothed by 0.1 eV, has a peak of 7.4 at 8.4 eV."]}, "run_times": {"this_property": ["HSE06 single point with band energies (12 atoms, 18 k-points, bands at 5 k-points): 17 s on 16 vCPUs (Intel Xeon).", "r²SCAN+rVV10 single point with independent-particle optics (12 atoms, 45 k-points, 117 bands, k·p interpolation between the k-points): 1.8 min on 4 vCPUs (Intel Xeon).", "r²SCAN+rVV10 single point with independent-particle optics (12 atoms, 45 k-points, 1 k-point for the optics, 28 empty bands): 60 s on 4 vCPUs (Intel Xeon).", "Together these used 16 vCPU-minutes."]}}